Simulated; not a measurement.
{"material": "monolayer ZrSe₃ on TaSe₂", "family": "contacts to monolayer semiconductors", "design": {"channel": "ZrSe3", "contact": "TaSe2", "face": null}, "system": "monolayer ZrSe₃ on TaSe₂", "channel": "ZrSe₃", "contact": "TaSe₂", "contact_structure": "2H", "contact_face": "(0001)", "method": "One unstrained sheet on a slab of the contact, relaxed in r²SCAN+rVV10 by our DFT code, with 0.1 eV of Gaussian smearing, from a structure that the learned potential PET-MAD had chosen and relaxed. The free sheet's HSE06 band edges, with spin–orbit shifts from r²SCAN in VASP, are placed by the electrostatic potential at the sheet's innermost atoms. The values are the cells' weighted mean.", "check_against_measurements": {"summary": "Against published spectra of 18 monolayers on clean conductors (such as those of Bruix et al.), hole barriers were 0.20 eV off (root mean square, and 0.64 at worst), and the change from one channel to another 0.13 eV off, while three monolayer transistors' electron barriers (Xing et al. and Liu et al.) were 0.16 to 0.63 eV under the calculated ones. The change from one contact to another is much less sure: in those spectra it was 0.23 eV off, no better than predicting no change (0.20), and in devices, mostly of thicker flakes that were calculated as one sheet, it was 0.34 eV off against 0.42, a gain that rests on one laboratory's series, with only 5 of 14 large calculated changes measured at half their size or more. One more measured contact gave no result, as its relaxation didn't settle. A later comparison, with one spectrum each of MoSSe, WSSe, PtTe₂, phosphorene, arsenene and PbI₂ (such as that of Sakano et al.), was worse: their hole barriers were 0.38 eV off (0.73 for phosphorene), and a change of channel 0.41 eV, against 0.73 for predicting none. Beyond those, only the dichalcogenides of Mo and W, PtSe₂, InSe and GaSe were compared. The other properties, the metallic compounds and most of the other contacts weren't.", "properties": {"electron barrier": {"bar": "missed, with an error of 0.23 eV in a change of contact in spectra, against 0.20 for predicting no change, though it met the bar in devices and, over all the spectra, for a change of channel", "least_change_taken_as_resolved": "0.45 eV"}, "hole barrier": {"bar": "missed, with an error of 0.23 eV in a change of contact in spectra, against 0.20 for predicting no change, though it met the bar in devices and, over all the spectra, for a change of channel", "least_change_taken_as_resolved": "0.45 eV"}}, "failed": {"a barrier's change between two contacts, against spectra": "an error in a change of 0.23 eV, against a bar of 0.40 and 0.20 for predicting no change, though it beat that against devices"}}, "limits": "This is an ideal, clean and static contact to an undoped sheet, unlike a metal that is evaporated straight onto one. The free sheet's edges are moved rigidly, which leaves out the contact's screening of the gap and the mixing of their states. Barriers read from transistors can be far lower. Only pure Fe, Co and Ni have spin, and no charge density wave is looked for, though a contact's free top layer can relax into one. The sheet can shift one thin slab's work function by up to about 0.3 eV.", "definitions": "The electron barrier is the sheet's conduction edge less the Fermi level, and the hole barrier the Fermi level less its valence edge. The spacing is between the two facing planes of atoms. The work of separation parts the two without letting either relax.", "free_sheet": {"structure": "ZrSe₃ type", "lattice_A": [3.761, 5.448], "ionisation_energy_eV": 5.752, "electron_affinity_eV": 4.528}, "values": {"electron_barrier_eV": 0.905, "hole_barrier_eV": 0.319, "work_function_of_slab_underside_eV": 5.57, "vacuum_level_change_on_adding_sheet_eV": -0.132, "rigid_work_of_separation_J_per_m2": 0.284, "spacing_between_outer_planes_A": 3.459}, "cells": [{"contact_thickness": "2 layers", "contact_strains": [0.0318, -0.0376], "area_A2": 102.46, "weight": 1, "values": {"electron_barrier_eV": 0.905, "hole_barrier_eV": 0.319, "work_function_of_slab_underside_eV": 5.57, "vacuum_level_change_on_adding_sheet_eV": -0.132, "rigid_work_of_separation_J_per_m2": 0.284, "spacing_between_outer_planes_A": 3.459}, "largest_force_eV_per_A": 0.019, "structure_from_learned_potential": {"cell_A": [[-7.522, 5.448, 0.0], [-3.761, -10.897, 0.0], [0.0, 0.0, 33.716]], "symbols": ["Zr", "Zr", "Se", "Se", "Se", "Se", "Se", "Se", "Zr", "Zr", "Se", "Se", "Se", "Se", "Se", "Se", "Zr", "Zr", "Se", "Se", "Se", "Se", "Se", "Se", "Zr", "Zr", "Se", "Se", "Se", "Se", "Se", "Se", "Zr", "Zr", "Se", "Se", "Se", "Se", "Se", "Se", "Se", "Se", "Se", "Se", "Se", "Se", "Se", "Se", "Se", "Se", "Ta", "Ta", "Ta", "Ta", "Ta", "Ta", "Ta", "Ta", "Ta", "Ta", "Se", "Se", "Se", "Se", "Se", "Se", "Se", "Se", "Se", "Se", "Se", "Se", "Se", "Se", "Se", "Se", "Se", "Se", "Se", "Se", "Ta", "Ta", "Ta", "Ta", "Ta", "Ta", "Ta", "Ta", "Ta", "Ta", "Se", "Se", "Se", "Se", "Se", "Se", "Se", "Se", "Se", "Se"], "positions_A": [[-15.118, -12.643, 25.065], [-13.245, -9.919, 22.094], [-15.11, -11.083, 20.434], [-13.239, -11.481, 26.715], [-15.133, -8.747, 20.452], [-13.236, -8.376, 26.688], [-15.117, -9.918, 24.076], [-13.239, -7.19, 23.075], [-15.118, -7.193, 25.065], [-13.24, -4.464, 22.093], [-15.107, -5.624, 20.435], [-13.238, -6.033, 26.715], [-15.139, -3.285, 20.468], [-13.237, -2.929, 26.688], [-15.119, -4.471, 24.072], [-13.235, -1.742, 23.073], [-11.356, -12.641, 25.064], [-9.483, -9.916, 22.092], [-11.351, -11.076, 20.432], [-9.478, -11.48, 26.715], [-11.386, -8.74, 20.469], [-9.476, -8.377, 26.686], [-11.358, -9.919, 24.072], [-9.474, -7.19, 23.076], [-11.357, -7.194, 25.064], [-9.473, -4.464, 22.098], [-11.341, -5.65, 20.48], [-9.478, -6.034, 26.715], [-11.36, -3.312, 20.439], [-9.475, -2.928, 26.688], [-11.356, -4.469, 24.074], [-9.477, -1.742, 23.075], [-7.595, -7.195, 25.064], [-5.715, -4.467, 22.096], [-7.581, -5.617, 20.436], [-5.717, -6.035, 26.716], [-7.595, -3.28, 20.475], [-5.714, -2.927, 26.688], [-7.592, -4.47, 24.077], [-5.713, -1.741, 23.074], [-6.918, 2.225, 16.866], [-3.544, 1.133, 16.855], [-0.165, 0.041, 16.854], [-6.173, -1.05, 16.897], [-2.785, -2.134, 16.889], [-8.824, -3.236, 16.89], [-5.434, -4.325, 16.901], [-2.039, -5.408, 16.9], [-8.071, -6.508, 16.866], [-4.687, -7.591, 16.882], [-7.58, 0.37, 15.226], [-4.196, -0.724, 15.216], [-0.81, -1.81, 15.205], [-6.827, -2.894, 15.235], [-3.446, -3.984, 15.237], [-9.454, -5.066, 15.205], [-6.074, -6.155, 15.218], [-10.212, -1.798, 15.23], [-4.943, 2.555, 15.19], [-5.319, -9.422, 15.198], [-6.942, 2.207, 13.546], [-3.55, 1.117, 13.541], [-0.164, 0.036, 13.543], [-6.189, -1.056, 13.564], [-2.804, -2.151, 13.557], [-8.813, -3.219, 13.56], [-5.431, -4.312, 13.566], [-2.051, -5.407, 13.568], [-8.058, -6.494, 13.542], [-4.673, -7.577, 13.552], [-5.391, 0.726, 10.328], [-2.006, -0.363, 10.328], [-6.143, 3.995, 10.328], [-4.639, -2.542, 10.328], [-8.776, 1.816, 10.328], [-7.271, -4.722, 10.328], [-3.886, -5.812, 10.328], [-8.024, -1.453, 10.328], [-6.519, -7.991, 10.328], [-3.134, -9.08, 10.328], [-7.397, 0.363, 8.67], [-4.012, -0.726, 8.67], [-0.627, -1.816, 8.67], [-6.645, -2.906, 8.67], [-3.26, -3.995, 8.67], [-9.277, -5.085, 8.67], [-5.892, -6.175, 8.67], [-10.03, -1.816, 8.67], [-4.764, 2.542, 8.67], [-5.14, -9.444, 8.67], [-5.391, 0.726, 7.0], [-2.006, -0.363, 7.0], [-6.143, 3.995, 7.0], [-4.639, -2.542, 7.0], [-8.776, 1.816, 7.0], [-7.271, -4.722, 7.0], [-3.886, -5.812, 7.0], [-8.024, -1.453, 7.0], [-6.519, -7.991, 7.0], [-3.134, -9.08, 7.0]]}, "structure_after_dft": {"cell_A": [[-7.522, 5.448, 0.0], [-3.761, -10.897, 0.0], [0.0, 0.0, 33.716]], "symbols": ["Zr", "Zr", "Se", "Se", "Se", "Se", "Se", "Se", "Zr", "Zr", "Se", "Se", "Se", "Se", "Se", "Se", "Zr", "Zr", "Se", "Se", "Se", "Se", "Se", "Se", "Zr", "Zr", "Se", "Se", "Se", "Se", "Se", "Se", "Zr", "Zr", "Se", "Se", "Se", "Se", "Se", "Se", "Se", "Se", "Se", "Se", "Se", "Se", "Se", "Se", "Se", "Se", "Ta", "Ta", "Ta", "Ta", "Ta", "Ta", "Ta", "Ta", "Ta", "Ta", "Se", "Se", "Se", "Se", "Se", "Se", "Se", "Se", "Se", "Se", "Se", "Se", "Se", "Se", "Se", "Se", "Se", "Se", "Se", "Se", "Ta", "Ta", "Ta", "Ta", "Ta", "Ta", "Ta", "Ta", "Ta", "Ta", "Se", "Se", "Se", "Se", "Se", "Se", "Se", "Se", "Se", "Se"], "positions_A": [[-15.106, -12.641, 24.933], [-13.23, -9.924, 21.984], [-15.114, -11.1, 20.349], [-13.225, -11.466, 26.563], [-15.113, -8.752, 20.351], [-13.225, -8.366, 26.561], [-15.103, -9.916, 23.974], [-13.229, -7.193, 22.946], [-15.107, -7.19, 24.931], [-13.224, -4.464, 21.984], [-15.104, -5.641, 20.352], [-13.225, -6.017, 26.56], [-15.111, -3.292, 20.346], [-13.225, -2.919, 26.564], [-15.108, -4.468, 23.966], [-13.224, -1.746, 22.946], [-11.344, -12.639, 24.932], [-9.468, -9.915, 21.98], [-11.342, -11.082, 20.334], [-9.465, -11.464, 26.562], [-11.368, -8.732, 20.375], [-9.466, -8.368, 26.56], [-11.346, -9.918, 23.967], [-9.461, -7.193, 22.947], [-11.346, -7.192, 24.928], [-9.459, -4.465, 21.996], [-11.34, -5.66, 20.398], [-9.466, -6.02, 26.561], [-11.326, -3.312, 20.337], [-9.463, -2.918, 26.563], [-11.347, -4.466, 23.973], [-9.465, -1.744, 22.947], [-7.583, -7.194, 24.932], [-5.699, -4.47, 21.994], [-7.581, -5.628, 20.359], [-5.704, -6.019, 26.563], [-7.565, -3.28, 20.379], [-5.703, -2.916, 26.562], [-7.58, -4.468, 23.978], [-5.703, -1.742, 22.946], [-6.787, 2.069, 16.881], [-3.482, 0.965, 16.868], [-0.088, -0.09, 16.806], [-6.116, -1.207, 16.874], [-2.692, -2.283, 16.912], [-8.779, -3.373, 16.911], [-5.328, -4.461, 16.914], [-1.958, -5.558, 16.98], [-7.968, -6.646, 16.935], [-4.609, -7.714, 16.914], [-7.584, 0.261, 15.247], [-4.087, -0.896, 15.234], [-0.722, -2.024, 15.224], [-6.772, -3.124, 15.253], [-3.297, -4.179, 15.258], [-9.285, -5.219, 15.215], [-6.053, -6.307, 15.231], [-10.133, -1.884, 15.25], [-4.784, 2.486, 15.202], [-5.287, -9.461, 15.207], [-6.81, 2.052, 13.57], [-3.489, 0.945, 13.559], [-0.086, -0.104, 13.617], [-6.128, -1.209, 13.632], [-2.709, -2.304, 13.576], [-8.765, -3.351, 13.575], [-5.317, -4.448, 13.597], [-1.965, -5.556, 13.536], [-7.952, -6.632, 13.5], [-4.587, -7.703, 13.548], [-5.391, 0.726, 10.47], [-2.006, -0.363, 10.47], [-6.143, 3.995, 10.47], [-4.639, -2.542, 10.47], [-8.776, 1.816, 10.47], [-7.271, -4.722, 10.47], [-3.886, -5.812, 10.47], [-8.024, -1.453, 10.47], [-6.519, -7.991, 10.47], [-3.134, -9.08, 10.47], [-7.397, 0.363, 8.809], [-4.012, -0.726, 8.809], [-0.627, -1.816, 8.809], [-6.645, -2.906, 8.809], [-3.26, -3.995, 8.809], [-9.277, -5.085, 8.809], [-5.892, -6.175, 8.809], [-10.03, -1.816, 8.809], [-4.764, 2.542, 8.809], [-5.14, -9.444, 8.809], [-5.391, 0.726, 7.138], [-2.006, -0.363, 7.138], [-6.143, 3.995, 7.138], [-4.639, -2.542, 7.138], [-8.776, 1.816, 7.138], [-7.271, -4.722, 7.138], [-3.886, -5.812, 7.138], [-8.024, -1.453, 7.138], [-6.519, -7.991, 7.138], [-3.134, -9.08, 7.138]]}}], "notes_on_the_results": {"notes": ["the contact's top layer has distorted, by up to 0.13 Å, as in a charge density wave that fits this cell or by the sheet's pull, while the slab's bottom was held flat, so the barriers and the step in the vacuum level include any change that this makes in the contact"]}, "run_times": ["starting structure from the learned potential PET-MAD (100 atoms): 34 s on 16 vCPUs (AMD EPYC).", "r²SCAN+rVV10 relaxation in our DFT code (100 atoms): 3,212 s on 60 vCPUs (AMD EPYC).", "r²SCAN+rVV10 single point in our DFT code (100 atoms): 153 s on 60 vCPUs (AMD EPYC).", "r²SCAN+rVV10 single points on the whole and its two parts in our DFT code (100 atoms): 142 s on 60 vCPUs (AMD EPYC)."]}